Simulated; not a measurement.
{"formula": "FeB2", "space_group": "Pnma", "property": "Mössbauer parameters", "of": {"nucleus": "57Fe"}, "method": {"name": "r²SCAN", "program": "dft", "known_error": "In our tests its isomer shifts missed 37 measured ones by 0.07 mm/s on average, and its splittings were typically a quarter off, but far more in FeSi, FeP and FeSe and where d orbitals are nearly degenerate."}, "notes": ["The parameters are for atoms at rest. Velocities are for the γ ray of 14.41 keV. The splitting has the sign of eQVzz, for the excited level's tabulated quadrupole moment Q of +160 mb (Stone, IAEA, INDC(NDS)-0833, 2021).", "The isomer shift is against α-iron, at room temperature, from the density at the nucleus by a straight line that is fitted to the measured shifts of 37 sites.", "Where the asymmetry is near 1, the signs and Vzz's axis say little.", "The remaining notes are on the crystal's structure and ground state.", "r²SCAN puts the magnetic metals Cr, Fe and Co too low in energy beside many of their compounds, so one that has been made can seem unstable, most of all where that element is among its competing phases.", "In an intermetallic compound, boride, carbide or silicide of a transition metal, the gap in r²SCAN can be too wide as well as too narrow."], "values": {"sites": {"Fe": {"isomer_shift_mm_per_s": 0.01, "quadrupole_splitting_mm_per_s": -0.29, "Vzz_1e21_V_per_m2": -1.6, "asymmetry": 0.81, "Vzz_axis": "at 64° to its shortest bond (to B)"}}}, "structure": {"cell": {"a": 4.788, "b": 4.775, "c": 3.714}, "sites": [["Fe", "4c", 0.0194, 0.25, 0.1248], ["B", "8d", 0.1615, 0.0687, 0.607]], "relaxed_in": "r²SCAN", "starting_structure": "a calculated one from the Materials Project"}, "ground_state": {"method": "r²SCAN", "program": "dft", "energy_above_hull_meV_per_atom": 40, "magnetic_order": "none"}, "notes_on_the_results": {"notes": ["By Löwdin's projections, Fe's d orbitals hold 6.90 electrons, and dxy + dx²−y² − (dxz + dyz)/2 − dz² is −0.02, with z along the axis of Vzz. These counts move charge from anions to cations, so they compare only between sites with like neighbours, and to about 0.03 electron. A positive imbalance makes Vzz more positive, but uneven p orbitals, which aren't counted, often outweigh it."]}, "run_times": {"this_property": ["r²SCAN single point with electric field gradients (12 atoms, 432 k-points): 12 s on 4 vCPUs (AMD EPYC).", "r²SCAN single point (12 atoms, 432 k-points): 14 s on 4 vCPUs (AMD EPYC).", "Together these used 1.7 vCPU-minutes."]}}